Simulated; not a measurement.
{"formula": "YRhGa4", "space_group": "Pmma", "property": "plasma frequency and Fermi velocity", "method": {"name": "r²SCAN", "program": "The DFT code and BoltzTraP2 26.3.1", "known_error": "In our tests on 28 metals, its plasma frequencies missed the measured ones by 13% in the median and were mostly too high, most of all in the magnets Fe and FeSn, at 1.7 and 2.6 times the measured."}, "notes": ["BoltzTraP2 interpolated the bands from 168 irreducible k-points. The sums over the Fermi surface are at 300 K, without spin–orbit coupling. The plasma frequency is Drude's, unscreened. All electrons are taken to have one mean free path λ, which isn't calculated. Correlations that make electrons heavier are left out."], "structure": {"cell": {"a": 7.683, "b": 4.061, "c": 6.802}, "sites": [["Y", "2e", 0.25, 0, 0.3681], ["Rh", "2e", 0.25, 0, 0.7987], ["Ga", "2a", 0, 0, 0], ["Ga", "2f", 0.25, 0.5, 0.05], ["Ga", "4j", 0.0647, 0.5, 0.6763]], "relaxed_in": "r²SCAN", "starting_structure": "a calculated one from the Alexandria database"}, "values": {"plasma_frequency_eV": 2.98, "rms_fermi_velocity_1e5_m_per_s": 4.34, "resistivity_times_mean_free_path_1e-16_ohm_m2": 29.5, "lowest_plasma_frequency_eV": 2.71, "highest_plasma_frequency_eV": 3.16, "resistivity_times_mean_free_path_along_best_axis_1e-16_ohm_m2": 23.9, "resistivity_times_mean_free_path_along_worst_axis_1e-16_ohm_m2": 35.0}, "ground_state": {"method": "r²SCAN", "program": "dft", "energy_above_hull_meV_per_atom": 90, "magnetic_order": "none"}, "notes_on_the_results": {"notes": ["The plasma frequency is 3.16 eV along a, 3.05 along b and 2.71 along c, with a root mean square of 2.98. On their own k-mesh, these sums have 0.32 states per eV and atom at the Fermi level.", "The resistivity times λ is 23.9 × 10⁻¹⁶ Ω m² along a, 31.7 along b and 35.0 along c, with a harmonic mean of 29.5."]}, "run_times": {"this_property": ["r²SCAN single point with band energies, 3 runs (12 atoms, 224 k-points): from 16 s (bands at 75 k-points) to 18 s (bands at 320 k-points) on 16 vCPUs (Intel Xeon), summing to 51 s.", "BoltzTraP2, band interpolation and Boltzmann transport, 2 runs (12 atoms): 5 s (6 bands, 75 irreducible k-points) and 7 s (7 bands, 168 irreducible k-points) on 4 vCPUs (AMD EPYC).", "Together these used 14 vCPU-minutes."]}}